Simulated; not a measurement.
{"formula": "K3USi2O8", "space_group": "P-3m1", "property": "electric field gradients and quadrupole couplings", "method": {"name": "r²SCAN+U (U = 1 eV on uranium)", "program": "dft", "known_error": "In our tests on 74 crystals, none a known magnet or with a U, 83 quadrupole couplings lay typically 10% from the measured ones, but small ones can be far off, and in four salts with nearly degenerate d orbitals Fe's Mössbauer splittings were mostly 1.6 to 3 times too large."}, "notes": ["The gradients are for atoms at rest. Vzz is the tensor's principal value of largest size. A coupling is the size of eQVzz/h, for the isotope's tabulated quadrupole moment Q (Stone, IAEA, INDC(NDS)-0833, 2021). A site's number counts its element's sites in the structure's order.", "Spin–orbit coupling is left out, which can move the gradients at and beside U. In our tests it moved some heavy elements' by next to nothing, and Bi's in Bi₂Se₃ by over half.", "The gradients are those of the magnetic state, whose order, uneven filling of the orbitals or slight distortion can give a site a gradient or an asymmetry that the structure's symmetry forbids. Where it makes a site's atoms differ, the largest is given. An NQR line leaves out the hyperfine field of that order, which would split it.", "The remaining notes are on the crystal's structure and ground state.", "The ground state's moments on uranium are the spins alone, without the orbital moments that spin–orbit coupling brings. The real moments on uranium, and their order, may be quite different, or they may vanish.", "In our tests on UO₂, CeO₂ and CeF₃, the gap in r²SCAN+U was about 1 to 3 eV too narrow (against the measured gaps in Chen and Kaltsoyannis, J. Phys. Chem. C 126, 11426, 2022; Lukens et al., Chemical Science, 2023; and Itoh et al., Journal of Luminescence, 2009).", "With spin–orbit coupling a gap in r²SCAN+U is usually too narrow, so it needn't be nearer the real one than the gap without.", "r²SCAN+U can choose the wrong magnetic order, or give one to a crystal that really has none."], "caution": "The crystal's structure or ground state is in some doubt; see the notes after the results.", "values": {"sites": {"K1": {"Vzz_1e21_V_per_m2": 0.75, "asymmetry": 0.0, "Vzz_axis": "along c", "isotope": "39K", "quadrupole_coupling_size_MHz": 1.1, "highest_NQR_line_MHz": 0.55}, "K2": {"Vzz_1e21_V_per_m2": -2.09, "asymmetry": 0.0, "Vzz_axis": "along c (towards a neighbouring O)", "isotope": "39K", "quadrupole_coupling_size_MHz": 3.04, "highest_NQR_line_MHz": 1.52}, "U": {"Vzz_1e21_V_per_m2": null}, "Si": {"Vzz_1e21_V_per_m2": -4.05, "asymmetry": 0.0}, "O1": {"Vzz_1e21_V_per_m2": 2.84, "asymmetry": 0.0, "isotope": "17O", "quadrupole_coupling_size_MHz": 1.76, "highest_NQR_line_MHz": 0.528}, "O2": {"Vzz_1e21_V_per_m2": 4.88, "asymmetry": 0.04, "isotope": "17O", "quadrupole_coupling_size_MHz": 3.02, "highest_NQR_line_MHz": 0.906}}}, "structure": {"cell": {"a": 5.652, "c": 8.05}, "sites": [["K", "1a", 0, 0, 0], ["K", "2d", "1/3", "2/3", 0.2384], ["U", "1b", 0, 0, 0.5], ["Si", "2d", "1/3", "2/3", 0.7348], ["O", "2d", "1/3", "2/3", 0.9297], ["O", "6i", 0.1768, 0.8232, 0.6574]], "relaxed_in": "r²SCAN+U (U = 1 eV on uranium)", "starting_structure": "a calculated one from the Alexandria database"}, "ground_state": {"method": "r²SCAN+U", "program": "dft", "energy_above_hull_meV_per_atom": 48, "magnetic_order": "ferromagnetic", "kind_of_order_is_decided_in_this_method": false}, "notes_on_the_results": {"notes": ["In 10²¹ V/m², Vzz comes out as −4.36 (asymmetry 0.00) at U. That isn't given as a value, since the f shell may be partly filled, and this calculation can't be relied on for which of its orbitals are filled.", "The remaining notes are on the crystal's structure and ground state.", "The magnetic order is undecided, since the lowest states are too close to rank with confidence.", "The gap depends on the order: in r²SCAN+U and on the same k-points, another state, with opposed spins and no net moment, has a gap that is 0.06 eV wider.", "The electrons with a U may settle in several states, and this is the lowest that a search found in this cell."]}, "run_times": {"this_property": ["r²SCAN+U single point with electric field gradients (14 atoms, 288 k-points, spin-polarised): 18 s on 16 vCPUs (Intel Xeon)."]}}